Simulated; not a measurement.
{"formula": "V2PdN", "space_group": "Pmmn", "property": "relaxed structure and formation energy", "method": {"name": "r²SCAN", "program": "dft", "known_error": "On magnetic metals in our tests, it missed measured formation enthalpies by 0.08 eV per atom and volumes by 2% on average. Its competing phases and elements may have used any of our builds. Put on one zero, their energies agreed within 0.13 meV per atom in nine of ten, but about one magnetic run in fifty ended in another state."}, "notes": ["A learned potential took the relaxation's first steps, and DFT finished it. No distortion of lower symmetry was looked for, except any that an order of spins or orbitals brings, so the crystal may be unstable against one.", "The hull is built from a list of measured and predicted phases of these elements, in the same method. Most of those were relaxed by a learned potential and then loosely by DFT, which in a few left the potential's cell as it was.", "In our tests the cohesive energies of 22 transition metals missed by 0.4 eV per atom on average, and a compound carries its elements' errors in proportion.", "The states at the Fermi level are averaged over about 0.1 eV.", "A label such as V1 counts that element's sites, in the structure's order.", "The formation energy is relative to bcc V, fcc Pd (ferromagnetic in r²SCAN, unlike the real metal; the moments lower that metal by about 10 meV per Pd atom) and N₂ molecules.", "Our list of phases has no other structure of this formula, so none was compared.", "r²SCAN can give a metal moments that are too large, or that the real one lacks, and can choose the wrong order."], "values": {"formation_energy_eV_per_atom": -0.818, "energy_above_hull_meV_per_atom": 48, "cohesive_energy_eV_per_atom": 5.38, "band_gap_eV": 0.0, "states_at_fermi_level_per_eV_per_atom": 0.79, "unenhanced_sommerfeld_coefficient_mJ_per_K2_per_mol_of_atoms": 1.85, "density_g_per_cm3": 7.99, "volume_Å3_per_atom": 11.55, "magnetic_order": "antiferromagnetic", "kind_of_order_is_decided_in_this_method": true, "net_moment_μB_per_formula_unit": 0.0, "dimensions_of_bonding": 3, "is_polar": false, "nearest_neighbours_Å": {"V–N": 1.97, "V–Pd": 2.66}, "neighbours": {"V1": "4 N (2 at 1.99 and 2 at 2.01 Å), 11 V at 2.72 to 2.90 Å and 1 Pd at 2.79 Å", "V2": "2 N at 1.97 Å (92° apart), 5 Pd (1 at 2.66 and 4 at 2.72 Å) and 7 V (1 at 2.79, 2 at 2.83 and 4 at 2.90 Å)", "Pd": "6 V (1 at 2.66, 4 at 2.72 and 1 at 2.79 Å) and 6 Pd at 2.83 Å [cuboctahedron]", "N": "6 V (2 at 1.97, 2 at 1.99 and 2 at 2.01 Å) [NV₆ octahedron, angles 86 to 94°]"}, "lowest_mixture_of_other_formulas": [{"formula": "V2N", "space_group": "P-31m", "share_of_atoms": 0.375, "formation_energy_eV_per_atom": -1.094, "structure_is_from": "the Materials Project"}, {"formula": "VPd2", "space_group": "Immm", "share_of_atoms": 0.375, "formation_energy_eV_per_atom": -0.314, "structure_is_from": "the Materials Project"}, {"formula": "VN", "space_group": "P-6m2", "share_of_atoms": 0.25, "formation_energy_eV_per_atom": -1.355, "structure_is_from": "the Materials Project"}], "energy_above_that_mixture_meV_per_atom": 48}, "structure": {"origin_choice": 2, "cell": {"a": 2.829, "b": 3.966, "c": 8.24}, "sites": [["V", "2a", 0.25, 0.25, 0.0739], ["V", "2a", 0.25, 0.25, 0.7355], ["Pd", "2a", 0.25, 0.25, 0.4125], ["N", "2b", 0.25, 0.75, 0.0986]], "relaxed_in": "r²SCAN", "before_relaxation": {"source": "a calculated one from the Alexandria database", "space_group": "Pmmn", "origin_choice": 2, "cell": {"a": 2.847, "b": 3.984, "c": 8.289}, "sites": [["V", "2a", 0.25, 0.25, 0.0704], ["V", "2a", 0.25, 0.25, 0.735], ["Pd", "2a", 0.25, 0.25, 0.4114], ["N", "2b", 0.25, 0.75, 0.1011]]}}, "notes_on_the_results": {"notes": ["Through its 4 N, V1 shares edges with 5 V, and corners with 10 V (V–N–V 90 to 179°). Through its 2 N, V2 shares an edge with 1 V, and corners with 8 V (V–N–V 92 to 179°). That count leaves out Pd."]}, "run_times": {"relaxation_and_ground_state": ["The learned potential PET-OMat, first guess at the structure, which DFT may not use (8 atoms): 11 s on 4 vCPUs (AMD EPYC).", "r²SCAN single point, 9 runs (8 atoms): from 11 s (480 k-points, light settings) to 45 s (480 k-points, spin-polarised, light settings) on 4 vCPUs (AMD EPYC), summing to 3.7 min.", "r²SCAN single point, 17 runs (spin-polarised): from 13 s (16 atoms, 240 k-points, light settings) to 22 s (16 atoms, 256 k-points, light settings) on 16 vCPUs (AMD EPYC), summing to 5.1 min.", "r²SCAN relaxation, 2 runs (spin-polarised): 16 s (8 atoms, 420 k-points, 6 steps) and 20 s (16 atoms, 220 k-points, 5 steps) on 16 vCPUs (AMD EPYC).", "r²SCAN single point with band energies (16 atoms, 468 k-points, bands at 246 k-points, spin-polarised): 49 s on 16 vCPUs (AMD EPYC).", "Together these used 2.0 vCPU-hours."]}}